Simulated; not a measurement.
{"formula": "Mg2HfO4", "space_group": "C2/m", "property": "Seebeck coefficient against doping and temperature", "of": {"carriers": "holes"}, "method": {"name": "Boltzmann equation at a constant relaxation time, on HSE06's bands with spin–orbit coupling, as our own script fitted them to its levels and r²SCAN's", "program": "The DFT code and BoltzTraP2 26.3.1", "known_error": "In our only tests with gaps over 1 eV in r²SCAN, on three oxides and TiCoSb, whose gaps reach 2.2 eV, it fell short of all 14 measured coefficients, typically by a third."}, "notes": ["BoltzTraP2 interpolated the bands from 328 k-points that symmetry leaves distinct, and misses further points near the edges by about 1 meV.", "Each mass is that of one parabolic band with as many holes and the same conductivity or Seebeck coefficient.", "The values without an axis are for grains of all orientations side by side. In so low a symmetry the axes are the conductivity's principal ones, which are found anew at each doping and temperature.", "While one sign of carrier conducts, the coefficient depends on how the relaxation time changes with energy, and not on its length. The second set of values has scattering in proportion to the density of states, which in doped crystals missed measurements by more, nearly always falling short, and sometimes had the wrong sign.", "Doping only moves the Fermi level in the static crystal's bands, which is crude at 10²¹ per cm³. Phonon drag and polarons are left out, and whether the crystal can be so doped or so heated isn't calculated.", "The remaining notes are on the crystal's structure and ground state.", "The gap in r²SCAN is typically 20 to 30% too narrow, by our tests."], "values": {"net_doping_per_cm3": [1e+18, 1e+19, 1e+20, 1e+21], "seebeck_coefficient_microvolt_per_K": {"300 K": [549, 353, 171, 73], "600 K": [680, 482, 293, 155], "900 K": [779, 581, 387, 217]}, "seebeck_coefficient_with_scattering_by_density_of_states_microvolt_per_K": {"300 K": [484, 289, 112, -3], "600 K": [584, 386, 194, 36], "900 K": [659, 461, 265, 89]}, "seebeck_coefficient_by_axis_microvolt_per_K": {"best conducting": {"300 K": [548, 351, 169, 70], "600 K": [675, 477, 288, 150], "900 K": [772, 574, 380, 211]}, "second": {"300 K": [557, 360, 180, 81], "600 K": [693, 496, 306, 162], "900 K": [791, 593, 398, 225]}, "third": {"300 K": [548, 351, 170, 81], "600 K": [692, 495, 307, 182], "900 K": [811, 613, 419, 253]}}, "conductivity_over_relaxation_time_1e18_per_ohm_m_s": {"300 K": [0.026, 0.26, 2.4, 17], "600 K": [0.019, 0.19, 1.8, 14], "900 K": [0.014, 0.14, 1.4, 12]}, "conductivity_over_relaxation_time_by_axis_1e18_per_ohm_m_s": {"best conducting": {"300 K": [0.057, 0.56, 5.3, 34], "600 K": [0.041, 0.41, 3.9, 29], "900 K": [0.029, 0.29, 2.8, 24]}, "second": {"300 K": [0.016, 0.16, 1.6, 13], "600 K": [0.013, 0.13, 1.3, 11], "900 K": [0.01, 0.1, 0.99, 8.8]}, "third": {"300 K": [0.0046, 0.046, 0.43, 2.8], "600 K": [0.0035, 0.035, 0.34, 2.7], "900 K": [0.0028, 0.028, 0.27, 2.5]}}, "fermi_level_below_the_valence_band_top_eV": {"300 K": [-0.1, -0.04, 0.03, 0.17], "600 K": [-0.27, -0.15, -0.03, 0.13], "900 K": [-0.49, -0.31, -0.13, 0.07]}, "conductivity_mass_in_electron_masses": {"300 K": [1.1, 1.1, 1.2, 1.7], "600 K": [1.5, 1.5, 1.5, 2.0], "900 K": [2.0, 2.0, 2.1, 2.4]}, "seebeck_mass_in_electron_masses": {"300 K": [1.5, 1.6, 1.6, 2.5], "600 K": [2.1, 2.1, 2.2, 3.2], "900 K": [3.0, 3.1, 3.1, 3.7]}, "highest_power_factor_over_relaxation_time_1e10_W_per_m_K2_s": {"300 K": 8.9, "600 K": 34, "900 K": 55}, "doping_at_that_power_factor_per_cm3": {"300 K": 1e+21, "600 K": 1e+21, "900 K": 1e+21}, "seebeck_coefficient_at_that_power_factor_microvolt_per_K": {"300 K": 73, "600 K": 155, "900 K": 217}, "with_a_coefficient_of_at_least_100_microvolt_per_K": {"highest_power_factor_over_relaxation_time_1e10_W_per_m_K2_s": {"300 K": 7.4}, "doping_at_that_power_factor_per_cm3": {"300 K": 2e+20}, "seebeck_coefficient_at_that_power_factor_microvolt_per_K": {"300 K": 128}}, "gap_of_these_bands_eV": 5.48}, "structure": {"cell": {"a": 10.979, "b": 3.302, "c": 5.133, "beta": 106.39}, "sites": [["Mg", "4i", 0.3538, 0, 0.4777], ["Hf", "2a", 0, 0, 0], ["O", "4i", 0.1628, 0, 0.3217], ["O", "4i", 0.4478, 0, 0.2057]], "relaxed_in": "r²SCAN", "starting_structure": "a calculated one from the Alexandria database"}, "ground_state": {"method": "r²SCAN", "program": "dft", "energy_above_hull_meV_per_atom": 90, "magnetic_order": "none"}, "notes_on_the_results": {"notes": ["The bands are r²SCAN's, corrected by a fit to HSE06's own levels at 63 k-points. Near the edges the fit misses a point that is left out of it by about 1 meV, on average.", "The bands have a gap of 5.48 eV, against a gap of 4.42 eV in r²SCAN with spin–orbit coupling.", "Within 0.3 eV of their top, the valence bands have maxima at Γ (one valley) and at a point near k = (0.81, 0.34, 0.08) (2 valleys, 0.23 eV lower). Here k is in the reciprocal axes of the conventional cell. Valleys with a barrier of under 15 meV between them count as one.", "The highest power factor is sought among the dopings of 10¹⁷ to 10²¹ per cm³ that give the coefficient the carriers' own sign, and leave the Fermi level within 0.5 eV of the gap. At 300, 600 and 900 K it is still rising at one of those limits. At 300 K its coefficient is under 100 μV/K in size, so the carriers' own conduction of heat would leave a poor thermoelectric."]}, "run_times": {"this_property": ["r²SCAN+SOC single point with band energies, 4 runs (7 atoms, 120 k-points): from 6 s (bands at 25 k-points) to 12 s (bands at 152 k-points) on 16 vCPUs (AMD EPYC), summing to 40 s.", "r²SCAN+SOC single point with band energies (7 atoms, 120 k-points, bands at 13 k-points): 16 s on 4 vCPUs (AMD EPYC).", "Gaussian-process model of a hybrid's correction to the bands, 3 runs: 1 to 2 s each on 4 vCPUs (AMD EPYC), summing to 4 s.", "HSE06+SOC single point with band energies, 2 runs (7 atoms, 72 k-points, light settings): 34 s (bands at 17 k-points) and 43 s (bands at 21 k-points) on 16 vCPUs (AMD EPYC).", "BoltzTraP2, band interpolation and Boltzmann transport (7 atoms, 6 bands, 328 irreducible k-points): 10 s on 4 vCPUs (AMD EPYC).", "BoltzTraP2, band interpolation and search for valleys (7 atoms, 6 bands, 328 irreducible k-points): 7 s on 4 vCPUs (AMD EPYC).", "Together these used 34 vCPU-minutes."]}}